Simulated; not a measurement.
{"formula": "Rh2MnSn", "space_group": "Fm-3m", "property": "relaxed structure and formation energy", "method": {"name": "r²SCAN", "program": "dft", "known_error": "On magnetic metals in our tests, it missed measured formation enthalpies by 0.08 eV per atom and volumes by 2% on average."}, "notes": ["A learned potential took the relaxation's first steps, and DFT finished it. No distortion of lower symmetry was looked for, except any that an order of spins or orbitals brings, so the crystal may be unstable against one.", "The values with spin–orbit coupling rest on a further run, with no atom moved and the spins started along c. All the others leave it out.", "The hull is built from a list of measured and predicted phases of these elements, in the same method. Most of those were relaxed by a learned potential and then loosely by DFT, which in a few left the potential's cell as it was.", "In our tests the cohesive energies of 22 transition metals missed by 0.4 eV per atom on average, and a compound carries its elements' errors in proportion.", "The states at the Fermi level are averaged over about 0.1 eV.", "Our list of phases has no other structure of this formula, so none was compared.", "r²SCAN puts grey tin, the reference for Sn, about 0.1 eV per atom too far below white tin, the metal (against the real difference in Mehl et al., arXiv:2010.07168). So a metal's formation energy can be about 0.1 eV too high for each Sn atom, as our fit to measured intermetallics also finds, with a wide scatter. That changes its energy above the hull only where elemental Sn is a competing phase.", "r²SCAN can give a metal moments that are too large, or that the real one lacks, and can choose the wrong order."], "values": {"formation_energy_eV_per_atom": -0.597, "energy_above_hull_meV_per_atom": 0, "cohesive_energy_eV_per_atom": 4.94, "band_gap_eV": 0.0, "states_at_fermi_level_per_eV_per_atom": 0.29, "unenhanced_sommerfeld_coefficient_mJ_per_K2_per_mol_of_atoms": 0.68, "density_g_per_cm3": 10.31, "volume_Å3_per_atom": 15.28, "magnetic_order": "ferromagnetic", "kind_of_order_is_decided_in_this_method": true, "net_moment_μB_per_formula_unit": 5.03, "formation_energy_with_spin_orbit_eV_per_atom": -0.592, "band_gap_with_spin_orbit_eV": 0.0, "states_at_fermi_level_with_spin_orbit_per_eV_per_atom": 0.3, "dimensions_of_bonding": 3, "is_polar": false, "nearest_neighbours_Å": {"Rh–Mn": 2.71, "Rh–Sn": 2.71}, "neighbours": {"Rh": "4 Sn at 2.71 Å, 4 Mn at 2.71 Å and 6 Rh at 3.13 Å", "Mn": "8 Rh at 2.71 Å and 6 Sn at 3.13 Å", "Sn": "8 Rh at 2.71 Å and 6 Mn at 3.13 Å"}, "lowest_mixture_of_other_formulas": [{"formula": "MnRh", "space_group": "Pm-3m", "share_of_atoms": 0.5, "formation_energy_eV_per_atom": -0.42, "structure_is_from": "the Materials Project"}, {"formula": "RhSn", "space_group": "Pnma", "share_of_atoms": 0.5, "formation_energy_eV_per_atom": -0.488, "structure_is_by_analogy": true}], "energy_above_that_mixture_meV_per_atom": -143}, "measured": ["Measured at an unlisted temperature: a = 6.242 Å (Suits, Solid State Communications 18, 423, 1976; COD 1539535). The relaxed volume is 0.5% larger.", "The measured magnetic order is ferromagnetic (quoted by Benichou et al., Revista Mexicana de Física, 2022).", "A real order can be non-collinear, or repeat over a longer distance than any of the few arrangements that are calculated.", "Measured: saturation moment per atom 0.775 μB (Heusler, 5 K).", "Measured: saturation moment per atom 0.775 μB (L2_1).", "Measured: volume 15.27 Å³/atom (diffraction)."], "structure": {"cell": {"a": 6.253}, "sites": [["Rh", "8c", 0.25, 0.25, 0.25], ["Mn", "4a", 0, 0, 0], ["Sn", "4b", 0.5, 0.5, 0.5]], "relaxed_in": "r²SCAN", "before_relaxation": {"source": "a measured one from the Crystallography Open Database", "space_group": "Fm-3m", "cell": {"a": 6.242}, "sites": [["Rh", "8c", 0.25, 0.25, 0.25], ["Mn", "4a", 0, 0, 0], ["Sn", "4b", 0.5, 0.5, 0.5]]}}, "notes_on_the_results": {"notes": ["The formation energy is relative to fcc Rh, antiferromagnetic δ-Mn (lower in r²SCAN than its usual form) and grey Sn.", "The RhSn in the mixture lies 27 meV per atom below a measured form, which is in space group P2_13 (COD 1538742).", "The relaxed crystal is itself among the listed phases, one from the Materials Project, and the Materials Project or the COD lists a sample in its space group."]}, "run_times": {"relaxation_and_ground_state": ["r²SCAN single point, 7 runs (spin-polarised): from 3 s (4 atoms, 5×5×5 k-mesh) to 21 s (8 atoms, 720 k-points) on 4 vCPUs (AMD EPYC), summing to 74 s.", "r²SCAN single point, 2 runs (16 atoms, 256 k-points, spin-polarised, light settings): 23 to 26 s each on 16 vCPUs (Intel Xeon).", "r²SCAN relaxation (4 atoms, 9×9×9 k-mesh, spin-polarised, 4 steps): 19 s on 4 vCPUs (AMD EPYC).", "r²SCAN relaxation, 3 runs (spin-polarised): from 10 s (8 atoms, 294 k-points, 2 steps) to 47 s (8 atoms, 294 k-points, 10 steps) on 16 vCPUs, summing to 86 s.", "r²SCAN single point with band energies (4 atoms, 15×15×15 k-mesh, bands at 132 k-points, spin-polarised): 27 s on 4 vCPUs (AMD EPYC).", "r²SCAN single point with density of states (4 atoms, 13×13×13 k-mesh, spin-polarised): 21 s on 4 vCPUs (AMD EPYC).", "r²SCAN+SOC single point with density of states (4 atoms, 13×13×13 k-mesh): 40 s on 16 vCPUs (AMD EPYC).", "Together these used 56 vCPU-minutes."]}}